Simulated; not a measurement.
{"series": "dissociative adsorption, as the site's atoms change (reaction: SiH₃CH₃(g) → SiH₂CH₃* + H*; crystal: Si; face: (001)-2×1 with rebonded SB steps; cover of the other sites: H; site: two neighbouring rebonded atoms at a step's foot)", "what_changes": "the site's atoms", "about": "These values are gathered from the members' own records, and the series may have further members that aren't given here. A pair of members is compared in the methods that have both. The methods disagree on it if two put it in opposite orders, each by more than any stated margin, and it's otherwise too close to tell if one is within that margin. Signs are counted likewise. A percentage is null where the mean size is within the margin. Agreement between methods doesn't show that they're right.", "quantities": [{"quantity": "the barrier from the lowest earlier minimum on the surface to the saddle, in eV", "methods_and_checks": ["Plane-wave PAW DFT on slabs in the DFT code, with no zero-point terms. A learned potential proposed the structures, r²SCAN+rVV10 converged them, and any other method is a single point on those. This sort of step missed our check against measurements. Against 3 measured activation energies of hydrides' and HCl's sticking on Si(001) and Ge(001), with zero-point terms added and the lowest of our mechanisms for each, r²SCAN+rVV10 was off by 0.33 eV on average (98% of their mean size), and too low in each. On the same structures the error was 0.26 eV (77%) in HSE06-D3(BJ), 0.21 eV (62%) in rev-vdW-DF2, 0.19 eV (57%) in RPBE. An apparent activation energy of sticking is only a rough measure of the saddle's energy from the gas. RPBE has no dispersion term, so can put a state that dispersion binds, as it does a large adsorbed molecule, far too high. The methods' agreement is therefore also counted without it."], "members": [{"member": "at two neighbouring rebonded atoms at a step's foot (bare Ge and bare Ge)", "r²SCAN+rVV10": 0.2, "HSE06-D3(BJ)": 0.25, "rev-vdW-DF2": 0.25, "RPBE": 0.18}, {"member": "at two neighbouring rebonded atoms at a step's foot (bare Si and bare Ge)", "r²SCAN+rVV10": 0.2, "HSE06-D3(BJ)": 0.27, "rev-vdW-DF2": 0.24, "RPBE": 0.1}, {"member": "at two neighbouring rebonded atoms at a step's foot (bare Si and bare Si)", "note": "Its own record lists a doubt. Its saddle is very loose, or another motion's.", "r²SCAN+rVV10": 0.08, "HSE06-D3(BJ)": 0.12, "rev-vdW-DF2": 0.09, "RPBE": 0.01}], "agreement": {"margin": 0.03, "all methods but RPBE": {"on_each_member's_sign": {"agree": 3, "disagree": 0}, "on_each_pair's_order": {"agree": 2, "disagree": 0, "too_close_to_tell": 1}}, "all methods": {"on_each_member's_sign": {"agree": 2, "disagree": 0, "too_close_to_tell": 1}, "on_each_pair's_order": {"agree": 2, "disagree": 0, "too_close_to_tell": 1}}, "HSE06-D3(BJ) against r²SCAN+rVV10": {"on_each_member's_sign": {"agree": 3, "disagree": 0}, "on_each_pair's_order": {"agree": 2, "disagree": 0, "too_close_to_tell": 1}, "mean_difference": 0.0533, "mean_absolute_difference_as_percent_of_the_mean_size": 33.3, "mean_absolute_difference_in_changes_between_members_as_percent_of_their_mean_size": 25.0}, "rev-vdW-DF2 against r²SCAN+rVV10": {"on_each_member's_sign": {"agree": 3, "disagree": 0}, "on_each_pair's_order": {"agree": 2, "disagree": 0, "too_close_to_tell": 1}, "mean_difference": 0.0333, "mean_absolute_difference_as_percent_of_the_mean_size": 20.8, "mean_absolute_difference_in_changes_between_members_as_percent_of_their_mean_size": 33.3}, "RPBE against r²SCAN+rVV10": {"on_each_member's_sign": {"agree": 2, "disagree": 0, "too_close_to_tell": 1}, "on_each_pair's_order": {"agree": 2, "disagree": 0, "too_close_to_tell": 1}, "mean_difference": -0.0633, "mean_absolute_difference_as_percent_of_the_mean_size": 39.6, "mean_absolute_difference_in_changes_between_members_as_percent_of_their_mean_size": 66.7}}}, {"quantity": "the largest rise on the whole way from the reactants to the products, any desorption included, in eV", "methods_and_checks": ["Plane-wave PAW DFT on slabs in the DFT code, with no zero-point terms. A learned potential proposed the structures, r²SCAN+rVV10 converged them, and any other method is a single point on those. This sort of step missed our check against measurements. Against 3 measured activation energies of hydrides' and HCl's sticking on Si(001) and Ge(001), with zero-point terms added and the lowest of our mechanisms for each, r²SCAN+rVV10 was off by 0.33 eV on average (98% of their mean size), and too low in each. On the same structures the error was 0.26 eV (77%) in HSE06-D3(BJ), 0.21 eV (62%) in rev-vdW-DF2, 0.19 eV (57%) in RPBE. An apparent activation energy of sticking is only a rough measure of the saddle's energy from the gas. RPBE has no dispersion term, so can put a state that dispersion binds, as it does a large adsorbed molecule, far too high. The methods' agreement is therefore also counted without it."], "members": [{"member": "at two neighbouring rebonded atoms at a step's foot (bare Ge and bare Ge)", "r²SCAN+rVV10": 0.2, "HSE06-D3(BJ)": 0.25, "rev-vdW-DF2": 0.25, "RPBE": 0.18}, {"member": "at two neighbouring rebonded atoms at a step's foot (bare Si and bare Ge)", "r²SCAN+rVV10": 0.2, "HSE06-D3(BJ)": 0.27, "rev-vdW-DF2": 0.24, "RPBE": 0.1}, {"member": "at two neighbouring rebonded atoms at a step's foot (bare Si and bare Si)", "note": "Its own record lists a doubt. Its saddle is very loose, or another motion's.", "r²SCAN+rVV10": 0.08, "HSE06-D3(BJ)": 0.12, "rev-vdW-DF2": 0.09, "RPBE": 0.12}], "agreement": {"margin": 0.03, "all methods but RPBE": {"on_each_member's_sign": {"agree": 3, "disagree": 0}, "on_each_pair's_order": {"agree": 2, "disagree": 0, "too_close_to_tell": 1}}, "all methods": {"on_each_member's_sign": {"agree": 3, "disagree": 0}, "on_each_pair's_order": {"agree": 1, "disagree": 0, "too_close_to_tell": 2}}, "HSE06-D3(BJ) against r²SCAN+rVV10": {"on_each_member's_sign": {"agree": 3, "disagree": 0}, "on_each_pair's_order": {"agree": 2, "disagree": 0, "too_close_to_tell": 1}, "mean_difference": 0.0533, "mean_absolute_difference_as_percent_of_the_mean_size": 33.3, "mean_absolute_difference_in_changes_between_members_as_percent_of_their_mean_size": 25.0}, "rev-vdW-DF2 against r²SCAN+rVV10": {"on_each_member's_sign": {"agree": 3, "disagree": 0}, "on_each_pair's_order": {"agree": 2, "disagree": 0, "too_close_to_tell": 1}, "mean_difference": 0.0333, "mean_absolute_difference_as_percent_of_the_mean_size": 20.8, "mean_absolute_difference_in_changes_between_members_as_percent_of_their_mean_size": 33.3}, "RPBE against r²SCAN+rVV10": {"on_each_member's_sign": {"agree": 3, "disagree": 0}, "on_each_pair's_order": {"agree": 1, "disagree": 0, "too_close_to_tell": 2}, "mean_difference": -0.0267, "mean_absolute_difference_as_percent_of_the_mean_size": 33.3, "mean_absolute_difference_in_changes_between_members_as_percent_of_their_mean_size": 116.7}}}, {"quantity": "the saddle's energy from the gas, in eV", "methods_and_checks": ["Plane-wave PAW DFT on slabs in the DFT code, with no zero-point terms. A learned potential proposed the structures, r²SCAN+rVV10 converged them, and any other method is a single point on those. This sort of step missed our check against measurements. Against 3 measured activation energies of hydrides' and HCl's sticking on Si(001) and Ge(001), with zero-point terms added and the lowest of our mechanisms for each, r²SCAN+rVV10 was off by 0.33 eV on average (98% of their mean size), and too low in each. On the same structures the error was 0.26 eV (77%) in HSE06-D3(BJ), 0.21 eV (62%) in rev-vdW-DF2, 0.19 eV (57%) in RPBE. An apparent activation energy of sticking is only a rough measure of the saddle's energy from the gas. RPBE has no dispersion term, so can put a state that dispersion binds, as it does a large adsorbed molecule, far too high. The methods' agreement is therefore also counted without it."], "members": [{"member": "at two neighbouring rebonded atoms at a step's foot (bare Ge and bare Ge)", "r²SCAN+rVV10": -0.25, "HSE06-D3(BJ)": -0.35, "rev-vdW-DF2": -0.36, "RPBE": 0.2}, {"member": "at two neighbouring rebonded atoms at a step's foot (bare Si and bare Ge)", "r²SCAN+rVV10": -0.33, "HSE06-D3(BJ)": -0.41, "rev-vdW-DF2": -0.48, "RPBE": 0.04}, {"member": "at two neighbouring rebonded atoms at a step's foot (bare Si and bare Si)", "note": "Its own record lists a doubt. Its saddle is very loose, or another motion's.", "r²SCAN+rVV10": -0.23, "HSE06-D3(BJ)": -0.34, "rev-vdW-DF2": -0.44, "RPBE": 0.12}], "agreement": {"margin": 0.03, "all methods but RPBE": {"on_each_member's_sign": {"agree": 3, "disagree": 0}, "on_each_pair's_order": {"agree": 2, "disagree": 0, "too_close_to_tell": 1}}, "all methods": {"on_each_member's_sign": {"agree": 0, "disagree": 3}, "on_each_pair's_order": {"agree": 2, "disagree": 0, "too_close_to_tell": 1}}, "HSE06-D3(BJ) against r²SCAN+rVV10": {"on_each_member's_sign": {"agree": 3, "disagree": 0}, "on_each_pair's_order": {"agree": 2, "disagree": 0, "too_close_to_tell": 1}, "mean_difference": -0.0967, "mean_absolute_difference_as_percent_of_the_mean_size": 35.8, "mean_absolute_difference_in_changes_between_members_as_percent_of_their_mean_size": 30.0}, "rev-vdW-DF2 against r²SCAN+rVV10": {"on_each_member's_sign": {"agree": 3, "disagree": 0}, "on_each_pair's_order": {"agree": 2, "disagree": 0, "too_close_to_tell": 1}, "mean_difference": -0.157, "mean_absolute_difference_as_percent_of_the_mean_size": 58.0, "mean_absolute_difference_in_changes_between_members_as_percent_of_their_mean_size": 100.0}, "RPBE against r²SCAN+rVV10": {"on_each_member's_sign": {"agree": 0, "disagree": 3}, "on_each_pair's_order": {"agree": 2, "disagree": 0, "too_close_to_tell": 1}, "mean_difference": 0.39, "mean_absolute_difference_as_percent_of_the_mean_size": 144.4, "mean_absolute_difference_in_changes_between_members_as_percent_of_their_mean_size": 100.0}}}, {"quantity": "the adsorption energy, in eV", "methods_and_checks": ["Plane-wave PAW DFT on slabs in the DFT code, with no zero-point terms. A learned potential proposed the structures, r²SCAN+rVV10 converged them, and any other method is a single point on those. This sort of step missed our check against measurements. Against 3 measured activation energies of hydrides' and HCl's sticking on Si(001) and Ge(001), with zero-point terms added and the lowest of our mechanisms for each, r²SCAN+rVV10 was off by 0.33 eV on average (98% of their mean size), and too low in each. On the same structures the error was 0.26 eV (77%) in HSE06-D3(BJ), 0.21 eV (62%) in rev-vdW-DF2, 0.19 eV (57%) in RPBE. An apparent activation energy of sticking is only a rough measure of the saddle's energy from the gas. RPBE has no dispersion term, so can put a state that dispersion binds, as it does a large adsorbed molecule, far too high. The methods' agreement is therefore also counted without it."], "members": [{"member": "at two neighbouring rebonded atoms at a step's foot (bare Ge and bare Ge)", "r²SCAN+rVV10": -0.45, "HSE06-D3(BJ)": -0.6, "rev-vdW-DF2": -0.61, "RPBE": 0.02}, {"member": "at two neighbouring rebonded atoms at a step's foot (bare Si and bare Ge)", "r²SCAN+rVV10": -0.53, "HSE06-D3(BJ)": -0.68, "rev-vdW-DF2": -0.72, "RPBE": -0.06}, {"member": "at two neighbouring rebonded atoms at a step's foot (bare Si and bare Si)", "note": "Its own record lists a doubt.", "r²SCAN+rVV10": -0.31, "HSE06-D3(BJ)": -0.46, "rev-vdW-DF2": -0.53, "RPBE": 0.11}], "agreement": {"margin": 0.03, "all methods but RPBE": {"on_each_member's_sign": {"agree": 3, "disagree": 0}, "on_each_pair's_order": {"agree": 3, "disagree": 0}}, "all methods": {"on_each_member's_sign": {"agree": 1, "disagree": 1, "too_close_to_tell": 1}, "on_each_pair's_order": {"agree": 3, "disagree": 0}}, "HSE06-D3(BJ) against r²SCAN+rVV10": {"on_each_member's_sign": {"agree": 3, "disagree": 0}, "on_each_pair's_order": {"agree": 3, "disagree": 0}, "mean_difference": -0.15, "mean_absolute_difference_as_percent_of_the_mean_size": 34.9, "mean_absolute_difference_in_changes_between_members_as_percent_of_their_mean_size": 0.0}, "rev-vdW-DF2 against r²SCAN+rVV10": {"on_each_member's_sign": {"agree": 3, "disagree": 0}, "on_each_pair's_order": {"agree": 3, "disagree": 0}, "mean_difference": -0.19, "mean_absolute_difference_as_percent_of_the_mean_size": 44.2, "mean_absolute_difference_in_changes_between_members_as_percent_of_their_mean_size": 27.3}, "RPBE against r²SCAN+rVV10": {"on_each_member's_sign": {"agree": 1, "disagree": 1, "too_close_to_tell": 1}, "on_each_pair's_order": {"agree": 3, "disagree": 0}, "mean_difference": 0.453, "mean_absolute_difference_as_percent_of_the_mean_size": 105.4, "mean_absolute_difference_in_changes_between_members_as_percent_of_their_mean_size": 22.7}}}, {"quantity": "the reaction energy, in eV", "methods_and_checks": ["Plane-wave PAW DFT on slabs in the DFT code, with no zero-point terms. A learned potential proposed the structures, r²SCAN+rVV10 converged them, and any other method is a single point on those. This sort of step missed our check against measurements. Against 3 measured activation energies of hydrides' and HCl's sticking on Si(001) and Ge(001), with zero-point terms added and the lowest of our mechanisms for each, r²SCAN+rVV10 was off by 0.33 eV on average (98% of their mean size), and too low in each. On the same structures the error was 0.26 eV (77%) in HSE06-D3(BJ), 0.21 eV (62%) in rev-vdW-DF2, 0.19 eV (57%) in RPBE. An apparent activation energy of sticking is only a rough measure of the saddle's energy from the gas. RPBE has no dispersion term, so can put a state that dispersion binds, as it does a large adsorbed molecule, far too high. The methods' agreement is therefore also counted without it."], "members": [{"member": "at two neighbouring rebonded atoms at a step's foot (bare Ge and bare Ge)", "r²SCAN+rVV10": -2.03, "HSE06-D3(BJ)": -2.19, "rev-vdW-DF2": -1.88, "RPBE": -1.39}, {"member": "at two neighbouring rebonded atoms at a step's foot (bare Si and bare Ge)", "r²SCAN+rVV10": -2.35, "HSE06-D3(BJ)": -2.49, "rev-vdW-DF2": -2.27, "RPBE": -1.78}, {"member": "at two neighbouring rebonded atoms at a step's foot (bare Si and bare Si)", "note": "Its own record lists a doubt.", "r²SCAN+rVV10": -2.54, "HSE06-D3(BJ)": -2.69, "rev-vdW-DF2": -2.52, "RPBE": -2.02}], "agreement": {"margin": 0.03, "all methods but RPBE": {"on_each_member's_sign": {"agree": 3, "disagree": 0}, "on_each_pair's_order": {"agree": 3, "disagree": 0}}, "all methods": {"on_each_member's_sign": {"agree": 3, "disagree": 0}, "on_each_pair's_order": {"agree": 3, "disagree": 0}}, "HSE06-D3(BJ) against r²SCAN+rVV10": {"on_each_member's_sign": {"agree": 3, "disagree": 0}, "on_each_pair's_order": {"agree": 3, "disagree": 0}, "mean_difference": -0.15, "mean_absolute_difference_as_percent_of_the_mean_size": 6.5, "mean_absolute_difference_in_changes_between_members_as_percent_of_their_mean_size": 3.9}, "rev-vdW-DF2 against r²SCAN+rVV10": {"on_each_member's_sign": {"agree": 3, "disagree": 0}, "on_each_pair's_order": {"agree": 3, "disagree": 0}, "mean_difference": 0.0833, "mean_absolute_difference_as_percent_of_the_mean_size": 3.6, "mean_absolute_difference_in_changes_between_members_as_percent_of_their_mean_size": 25.5}, "RPBE against r²SCAN+rVV10": {"on_each_member's_sign": {"agree": 3, "disagree": 0}, "on_each_pair's_order": {"agree": 3, "disagree": 0}, "mean_difference": 0.577, "mean_absolute_difference_as_percent_of_the_mean_size": 25.0, "mean_absolute_difference_in_changes_between_members_as_percent_of_their_mean_size": 23.5}}}]}